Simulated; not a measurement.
{"formula": "InAlO3", "space_group": "P6_3/mmc", "property": "band gap", "method": {"name": "HSE06, without phonons or spin–orbit coupling, but for the values that name the coupling", "program": "dft"}, "notes": ["HSE06's band edges were sought on its k-mesh, at points where the ground state's bands lie at or near their edges, and where its own levels pointed to a narrower gap. So a place that symmetry doesn't fix is usually taken from those bands, and is only rough.", "Coordinates of k are in the reciprocal axes of the conventional cell."], "caution": "The crystal's structure or ground state is in some doubt; see the notes after the results.", "structure": {"cell": {"a": 3.251, "c": 11.873}, "sites": [["In", "2a", 0, 0, 0], ["Al", "2c", "1/3", "2/3", 0.25], ["O", "2b", 0, 0, 0.25], ["O", "4f", "1/3", "2/3", 0.0917]], "relaxed_in": "r²SCAN", "starting_structure": "a calculated one from the Materials Project"}, "values": {"band_gap_eV": 4.06, "gap_type": "indirect", "valence_top_at": "near k = (0.25, 0, 0)", "conduction_bottom_at": "Γ", "least_direct_gap_eV": 4.39, "least_direct_gap_at": "Γ", "band_gap_with_spin_orbit_eV": 4.06}, "ground_state": {"method": "r²SCAN", "program": "dft", "energy_above_hull_meV_per_atom": 32, "band_gap_eV": 3.04, "magnetic_order": "none"}, "notes_on_the_results": {"notes": ["Spin–orbit coupling doesn't change the gap in r²SCAN on this structure, and so is taken not to change HSE06's.", "The remaining notes are on the crystal's structure and ground state.", "Learned potentials relaxed some other structures of this formula and put them higher, and DFT didn't calculate them, so one may still be lower."], "on_the_method": {"known_error": "In our tests on crystals other than halides to which it gave 4 to 6 eV, HSE06 missed 14 measured band gaps by 0.4 eV on average, nearly always too narrow, and 28 edges of absorption by as much, either way."}}, "run_times": {"this_property": ["HSE06 single point with band energies (10 atoms, 72 k-points, bands at 1 k-point): 7 s on 16 vCPUs (AMD EPYC).", "r²SCAN+SOC single point with band energies (10 atoms, 98 k-points, with a search for the band edges): 13 s on 16 vCPUs (AMD EPYC).", "Together these used 5.3 vCPU-minutes.", "Of these, the runs added for a study of the band edges with spin–orbit coupling used 3.5 vCPU-minutes."]}}